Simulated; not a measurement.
{"formula": "Hf3NbO", "space_group": "Pm-3m", "property": "optical response and colour of a metal", "method": {"name": "r²SCAN", "program": "dft", "known_error": "In our tests on 21 metals, its reflectance near 633 nm missed the measured one by 4 percentage points in the median, but by 19 to 28 in copper, TiN and AuAl₂, and in an earlier test by 38 in VN."}, "notes": ["The spectrum is that of independent particles, without local fields or spin–orbit coupling. The free electrons' damping isn't calculated, but taken as 0.1 eV. The transitions between bands are smeared by 0.1 eV, and their lifetimes, which would smooth peaks and dips, are left out.", "A reflectance is a flat surface's at normal incidence, and the colour is that of its mirror reflection in daylight. They and ε are means over polarisations. The film is free-standing and has that mean ε, and the sunlight is AM1.5G. The sphere is far smaller than the wavelength, and a value for a range is a mean over photon energy.", "The lowest plasmon is taken as the first energy at which ε₁ rises through zero with an ε₂ under 2, or under 5 if that zero is sharp. The strongest peak of energy loss can lie far higher. Over 8 eV ε₁ often grazes zero, so the plasmon can be many eV wide, and another zero could have counted. Its energy hasn't been tested against measurement."], "structure": {"cell": {"a": 4.442}, "sites": [["Hf", "3c", 0, 0.5, 0.5], ["Nb", "1a", 0, 0, 0], ["O", "1b", 0.5, 0.5, 0.5]], "relaxed_in": "r²SCAN", "starting_structure": "a calculated one from the Alexandria database"}, "values": {"unscreened_plasma_energy_of_free_electrons_eV": 4.62, "lowest_plasmon_eV": 9.68, "interband_onset_eV": null, "reflectance_percent": {"450 nm": 51, "550 nm": 58, "633 nm": 56, "650 nm": 57}, "permittivity_at_633_nm": {"ε1": -2.8, "ε2": 20}, "interband_ε2": {"0.5 eV": 29, "0.75 eV": 35, "1 eV": 38, "1.25 eV": 39, "1.5 eV": 33, "2 eV": 20, "3 eV": 13, "5 eV": 6.6}, "plasmonic_quality_−ε1/ε2_at_633_nm": 0.14, "colour_CIELAB": {"L*": 80, "a*": 0, "b*": 6, "C*": 6}, "sunlight_absorbed_by_an_opaque_piece_percent": 40, "daylight_through_a_10_nm_film_percent": 24, "absorption_of_a_small_sphere_in_water_um2_per_um3": {"400 to 700 nm": 16, "700 to 1350 nm": 4.2}, "mean_interband_ε2_from_800_to_2500_nm": 36}, "ground_state": {"method": "r²SCAN", "program": "dft", "energy_above_hull_meV_per_atom": 87, "magnetic_order": "none"}, "notes_on_the_results": {"notes": ["The mean ε₁ first rises through zero at 0.77 eV, but with an ε₂ of 40 that is too damped to count as a plasmon. The lowest zero that is sharp, or has little loss, is the plasmon at 9.68 eV.", "Up to 8 eV, the mean ε₂ of the transitions between bands has local peaks of 39 at 1.2 eV, 11 at 5.6 eV and 8.0 at 6.6 eV. It is already over 1 at 0.3 eV, the lowest energy that is looked at, so no onset is given. A clear window, in which it stays under 1 just above the plasmon, is looked for only where the plasmon lies under 5 eV.", "Between 0.5 and 5 eV, a small sphere of it in water absorbs with its most prominent peak at 4.84 eV, where its cross-section for each volume is 62 μm² per μm³ and ε is −0.12 + 6.7i. The sphere's plasmon needs ε₁ near −3.5 and a small ε₂."]}, "run_times": {"this_property": ["r²SCAN single point with independent-particle optics (5 atoms, 686 k-points, 47 empty bands): 4.2 min on 4 vCPUs (AMD EPYC)."]}}